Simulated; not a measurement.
{"formula": "RbMg2Cl5", "space_group": "Cmcm", "property": "Bader charges", "method": {"name": "r²SCAN+rVV10, with Bader's analysis of the density", "program": "our DFT code", "known_error": "In our tests on over 100 crystals, our DFT code's and VASP's mean charges of an element differed by 0.01 e in the median, and by about 0.3 e at most, in perchlorates, where our DFT code's match a calculation with all the electrons."}, "notes": ["A Bader charge is not an oxidation state: in a salt it's usually smaller, and in an alloy it also counts how the atoms share the space.", "Our own script averages the atoms' charges, and gives any maximum of the density on a bond between two like atoms of a non-metal or metalloid to those atoms.", "The remaining notes are on the crystal's structure and ground state.", "The gap of a halide in r²SCAN+rVV10 is typically 25 to 35% too narrow, by our tests."], "structure": {"cell": {"a": 5.23, "b": 11.606, "c": 12.666}, "sites": [["Rb", "4c", 0, 0.0055, 0.25], ["Mg", "8f", 0, 0.3543, 0.0567], ["Cl", "4c", 0, 0.2904, 0.25], ["Cl", "8f", 0, 0.1633, 0.5345], ["Cl", "8f", 0, 0.4468, 0.6173]], "relaxed_in": "r²SCAN+rVV10", "starting_structure": "a calculated one from the Alexandria database"}, "values": {"mean_charges_e": {"Rb": 0.86, "Mg": 1.74, "Cl": -0.87}, "mean_basin_volumes_Å3": {"Rb": 25.1, "Mg": 5.7, "Cl": 30.9}}, "ground_state": {"method": "r²SCAN+rVV10", "program": "our DFT code", "energy_above_hull_meV_per_atom": 52, "magnetic_order": "none"}, "run_times": {"this_property": ["Our DFT code, r²SCAN+rVV10 single point with Bader charges (16 atoms, 147 k-points): 12 s on 16 vCPUs (Intel Xeon)."]}}